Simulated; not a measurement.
{"formula": "YbSn", "space_group": "P4/mmm", "property": "electric field gradients and quadrupole couplings", "method": {"name": "r²SCAN", "program": "dft", "known_error": "In our tests on 74 crystals, 83 quadrupole couplings of various elements lay typically 10% from the measured ones, and within 25% four times in five, though small ones can be far off."}, "notes": ["The gradients are for atoms at rest. Vzz is the tensor's principal value of largest size.", "Spin–orbit coupling is left out, which can move the gradients at and beside Yb and Sn. In our tests it moved some heavy elements' by next to nothing, and Bi's in Bi₂Se₃ by over half.", "The remaining notes are on the crystal's structure and ground state.", "A real form can lie above another if it is made at high pressure or temperature. DFT can also misrank two forms, as r²SCAN puts rutile above anatase, and hcp Co above bcc.", "r²SCAN binds trivalent Yb too weakly, by about 0.6 eV for each Yb atom beyond its usual error, and divalent YbCl₂ by 0.4, in our tests against measurement. It also puts Yb's filled 4f levels too high, which narrows the gap of a compound of divalent Yb or closes it."], "caution": "The crystal's structure or ground state is in some doubt; see the notes after the results.", "values": {"sites": {"Yb": {"Vzz_1e21_V_per_m2": null}, "Sn": {"Vzz_1e21_V_per_m2": -21.8, "asymmetry": 0.0, "Vzz_axis": "along c"}}}, "structure": {"cell": {"a": 3.461, "c": 4.408}, "sites": [["Yb", "1a", 0, 0, 0], ["Sn", "1d", 0.5, 0.5, 0.5]], "relaxed_in": "r²SCAN", "starting_structure": "a measured one from the Crystallography Open Database"}, "ground_state": {"method": "r²SCAN", "program": "dft", "energy_above_hull_meV_per_atom": 13, "magnetic_order": "none"}, "notes_on_the_results": {"notes": ["In 10²¹ V/m², Vzz comes out as −4.8 (asymmetry 0.00) at Yb. That isn't given as a value, since the f shell may be partly filled, and this calculation can't be relied on for which of its orbitals are filled.", "By Löwdin's projections, Sn's p orbital along the axis of Vzz holds 1.08 electrons, and the two across it 0.82 each on average. These counts move charge from anions to cations, so they compare only between sites with like neighbours, and to about 0.03 electron. In our tests such counts followed large changes of a gradient, but not always those of about 10%.", "The remaining notes are on the crystal's structure and ground state.", "The crystal lies 13 meV per atom above another structure of this formula, one built by analogy with a form of CaSn, in space group Cmcm.", "Spin–orbit coupling takes the ground state's density of states at the Fermi level from 0.61 to 0.91 per eV per atom. So large a change may come from a sharp peak, and is then unreliable."]}, "run_times": {"this_property": ["r²SCAN single point with electric field gradients, 2 runs (2 atoms): 26 s (7,514 k-points) and 54 s (18,432 k-points) on 4 vCPUs (AMD EPYC).", "r²SCAN single point (2 atoms, 3,920 k-points): 15 s on 4 vCPUs (AMD EPYC).", "Together these used 6.3 vCPU-minutes."]}}